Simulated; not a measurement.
{"formula": "Ru2Zn2Ge", "space_group": "P4/mbm", "property": "Bader charges", "method": {"name": "r²SCAN, with Bader's analysis of the density", "program": "our DFT code", "known_error": "In our tests on over 100 crystals, our DFT code's and VASP's mean charges of an element differed by 0.01 e in the median, and by about 0.3 e at most, in perchlorates, where our DFT code's match a calculation with all the electrons."}, "notes": ["A Bader charge is not an oxidation state: in a salt it's usually smaller, and in an alloy it also counts how the atoms share the space.", "Our own script averages the atoms' charges, and gives any maximum of the density on a bond between two like atoms of a non-metal or metalloid to those atoms.", "Electrons between the atoms, as in an electride, count as an atom's unless the density has a maximum there."], "structure": {"cell": {"a": 6.235, "c": 3.853}, "sites": [["Ru", "4g", 0.1482, 0.6482, 0], ["Zn", "4h", 0.3474, 0.8474, 0.5], ["Ge", "2a", 0, 0, 0]], "relaxed_in": "r²SCAN", "starting_structure": "a calculated one from the Alexandria database"}, "values": {"mean_charges_e": {"Ru": -0.46, "Zn": 0.35, "Ge": 0.23}, "mean_basin_volumes_Å3": {"Ru": 17.1, "Zn": 12.7, "Ge": 15.2}}, "ground_state": {"method": "r²SCAN", "program": "our DFT code", "energy_above_hull_meV_per_atom": 96, "magnetic_order": "none"}, "run_times": {"this_property": ["Our DFT code, r²SCAN single point with Bader charges (10 atoms, 576 k-points): 62 s on 4 vCPUs (Intel Xeon)."]}}